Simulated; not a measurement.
{"formula": "RaMn(AsO4)2", "space_group": "C2/m", "property": "relaxed structure and formation energy", "method": {"name": "r²SCAN+U (U = 1.7 eV on Mn)", "program": "dft", "known_error": "On oxides and halides with a U in our tests, it missed measured formation enthalpies by 0.03 eV per atom and volumes by 1% on average."}, "notes": ["DFT took every step of the relaxation. No distortion of lower symmetry was looked for, except any that an order of spins or orbitals brings, so the crystal may be unstable against one.", "The values with spin–orbit coupling rest on a further run, with no atom moved and the spins started along c. All the others leave it out.", "The hull is built from a list of measured and predicted phases of these elements, in the same method. Most of those were relaxed by a learned potential and then loosely by DFT, which in a few left the potential's cell as it was.", "The energies of the metals with a U, and of O₂, F₂ and Cl₂, each have a shift that is fitted to measured formation enthalpies.", "A label such as O1 counts that element's sites, in the structure's order.", "The formation energy is relative to bcc Ra, Mn's fitted energy, black As (not its usual form) and O₂'s fitted energy.", "Our list of phases has no other structure of this formula, so none was compared.", "Nearly all the compounds of Ra from which the hull is built are copies of like elements' compounds, so a missing competing phase is likelier than usual.", "Radium has no stable isotope, so this crystal is radioactive.", "Its gap is called direct or indirect in the zone of the magnetic cell, which is twice as large as the crystal's primitive cell and folds its bands.", "In our tests on oxides, the gap in r²SCAN with a U missed measured ones by 0.5 eV on average, and was about as often too wide as too narrow.", "r²SCAN+U can choose the wrong magnetic order, or give one to a crystal that really has none."], "structure": {"cell": {"a": 8.174, "b": 5.351, "c": 7.953, "beta": 95.27}, "sites": [["Ra", "2a", 0, 0, 0], ["Mn", "2c", 0, 0, 0.5], ["As", "4i", 0.3722, 0, 0.6869], ["O", "4i", 0.229, 0, 0.5215], ["O", "4i", 0.318, 0, 0.8835], ["O", "8j", 0.003, 0.2447, 0.3264]], "relaxed_in": "r²SCAN+U (U = 1.7 eV on Mn)", "before_relaxation": {"source": "a guess, made by putting other elements into another crystal's structure, with its cell estimated from like compounds, by learned potentials and a fit to DFT's volumes", "space_group": "C2/m", "cell": {"a": 8.209, "b": 5.362, "c": 7.823, "beta": 94.21}, "sites": [["Ra", "2a", 0, 0, 0], ["Mn", "2c", 0, 0, 0.5], ["As", "4i", 0.3689, 0, 0.6913], ["O", "4i", 0.2285, 0, 0.5207], ["O", "4i", 0.3116, 0, 0.8929], ["O", "8j", 0.0046, 0.2438, 0.3229]]}}, "values": {"formation_energy_eV_per_atom": -1.949, "energy_above_hull_meV_per_atom": 0, "band_gap_eV": 2.34, "gap_is_direct": false, "least_direct_gap_eV": 2.37, "density_g_per_cm3": 5.36, "volume_Å3_per_atom": 14.43, "magnetic_order": "antiferromagnetic", "kind_of_order_is_decided_in_this_method": true, "net_moment_μB_per_formula_unit": 0.0, "formation_energy_with_spin_orbit_eV_per_atom": -1.948, "band_gap_with_spin_orbit_eV": 2.34, "dimensions_of_bonding": 3, "is_polar": false, "nearest_neighbours_Å": {"As–O": 1.66, "Mn–O": 1.86, "Ra–O": 2.84}, "neighbours": {"Ra": "10 O (2 at 2.84, 4 at 2.91 and 4 at 3.16 Å)", "Mn": "6 O (2 at 1.86 and 4 at 1.90 Å) [MnO₆ octahedron, angles 87 to 93°]", "As": "4 O (1 at 1.66, 1 at 1.68 and 2 at 1.71 Å) [AsO₄ tetrahedron, angles 106 to 121°]", "O1": "1 As at 1.68 Å and 1 Mn at 1.86 Å (As–O–Mn 134°)", "O2": "1 As at 1.66 Å and 3 Ra (1 at 2.84 and 2 at 3.16 Å)", "O3": "1 As at 1.71 Å, 1 Mn at 1.90 Å (As–O–Mn 130°) and 1 Ra at 2.91 Å"}, "shortest_distances_of_other_pairs_Å": {"Ra–Mn": 3.98}, "lowest_mixture_of_other_formulas": [{"formula": "RaAs2O6", "space_group": "C2/c", "share_of_atoms": 0.75, "formation_energy_eV_per_atom": -1.975, "structure_is_by_analogy": true}, {"formula": "MnO2", "space_group": "P4_2/mnm", "share_of_atoms": 0.25, "formation_energy_eV_per_atom": -1.836, "structure_is_from": "the Materials Project"}], "energy_above_that_mixture_meV_per_atom": -9}, "notes_on_the_results": {"notes": ["Through its 10 O, Ra shares edges with 6 Ra, 2 Mn and 4 As, and corners with 2 As. Through its 6 O, Mn shares edges with 2 Ra, and corners with 6 As. Through its 4 O, As shares edges with 2 Ra, and corners with 1 Ra and 3 Mn.", "The relaxed crystal is itself among the listed phases, one built by analogy with a form of BaMnAs₂O₈.", "Occupations of the d shells' natural orbitals, out of 1 for each spin, with U = 1.7 eV on Mn: Mn, majority 0.99 × 3, 0.47, 0.46 and minority 0.32, 0.31, 0.15, 0.13, 0.10."]}, "run_times": {"relaxation_and_ground_state": ["r²SCAN+U single point, 8 runs: from 12 s (24 atoms, 16 k-points, spin-polarised, light settings) to 45 s (12 atoms, 63 k-points, spin-polarised) on 4 vCPUs, summing to 3.2 min.", "r²SCAN+U single point, 3 runs (spin-polarised): from 30 s (12 atoms, 240 k-points) to 1.8 min (24 atoms, 120 k-points) on 16 vCPUs, summing to 2.9 min.", "r²SCAN+U relaxation (12 atoms, 63 k-points, spin-polarised, 8 steps): 48 s on 16 vCPUs (Intel Xeon).", "r²SCAN+U single point with band energies, 4 runs (24 atoms, spin-polarised): from 37 s (16 k-points, bands at 15 k-points) to 1.9 min (120 k-points, bands at 30 k-points) on 16 vCPUs, summing to 5.0 min.", "r²SCAN+U+SOC single point with band energies (24 atoms, 16 k-points, bands at 15 k-points): 2.1 min on 16 vCPUs (AMD EPYC).", "Together these used 3.1 vCPU-hours."]}}